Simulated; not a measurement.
{"formula": "ZnCr2Se4", "space_group": "Fd-3m", "property": "pair of antisites", "of": {"defect": "Cr and Zn on each other's sites", "charge": 0}, "method": {"name": "r²SCAN supercell, relaxed in a fixed cell", "program": "dft", "known_error": "It wasn't checked against measurement; in our tests larger cells changed it by up to 0.52 eV, and may change it by more where the two atoms aren't neighbours or leave their sites."}, "notes": ["Two nearby atoms of unlike elements, from among Cr and Zn, were exchanged in a ferromagnetic supercell of 70 atoms that repeats every 10.5 Å, and all atoms were relaxed in the fixed cell.", "Only the neutral defect was calculated, though in a crystal with a gap a charged one may cost less.", "The remaining notes are on the crystal's structure and ground state.", "r²SCAN can choose the wrong magnetic order, or give one to a crystal that really has none."], "caution": "The crystal's structure or ground state is in some doubt; see the notes after the results.", "structure": {"origin_choice": 2, "cell": {"a": 10.536}, "sites": [["Zn", "8a", 0.125, 0.125, 0.125], ["Cr", "16d", 0.5, 0.5, 0.5], ["Se", "32e", 0.2594, 0.2594, 0.2594]], "relaxed_in": "r²SCAN", "starting_structure": "a calculated one from the Materials Project"}, "values": {"energy_to_exchange_two_nearby_atoms_eV": 1.94}, "ground_state": {"method": "r²SCAN", "program": "dft", "energy_above_hull_meV_per_atom": 0, "magnetic_order": "ferromagnetic"}, "notes_on_the_results": {"notes": ["The pair is Cr–Zn (4.37 Å), whose exchange takes 1.94 eV.", "The mean distance to the atoms that were nearest to each site goes from 2.54 to 2.61 Å with Zn on Cr's site (6 Se, which end at 2.52 to 2.82 Å) and from 2.45 to 2.43 Å with Cr on Zn's site (4 Se).", "The exchanged atoms' moments: Cr +3.1 μB, against +2.9 on its own site. Each is counted in a sphere whose size follows the atom's shortest bond, so part of a change can come from that. The crystal's gap in r²SCAN is 0.68 eV, and the swap leaves 1.0 empty states in it, about 0.3 eV above the valence band. Further empty levels lie down to about 0.1 eV under the conduction band.", "A learned potential (PET-OMat) gave DFT its first guess, and found no other low minimum by pushing the atoms around this pair, leaving aside any in which it goes back.", "The remaining notes are on the crystal's structure and ground state.", "The gap depends on the magnetic order: on the k-points of the final runs in r²SCAN, an order with opposed spins at +9.0 meV per Cr has a gap about 0.4 eV wider than the given order's.", "Without a U, the gap in r²SCAN of a compound with moments on an open d shell can be several times too narrow."]}, "run_times": {"this_property": ["The learned potential PET-OMat, relaxations of a supercell with an antisite pair (70 atoms, 1 defect position): 38 s on 16 vCPUs (AMD EPYC).", "r²SCAN relaxation in a fixed cell, 2 runs (70 atoms, 3×3×3 k-mesh, spin-polarised, 4 steps): 4.7 to 5.3 min each on 16 vCPUs (AMD EPYC).", "r²SCAN single point, 3 runs (70 atoms, spin-polarised): from 3.9 min (3×3×3 k-mesh) to 4.8 min (45 k-points) on 16 vCPUs (AMD EPYC), summing to 13 min.", "r²SCAN single point, 2 runs (14 atoms, spin-polarised): 37 s (135 k-points) and 52 s (225 k-points) on 4 vCPUs (AMD EPYC).", "Together these used 6.5 vCPU-hours.", "Its runs, timed or not, include those on the perfect crystal."]}}